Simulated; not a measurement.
{"formula": "Li2O", "space_group": "Fm-3m", "property": "a structure, formation energy and energy above competing phases from up to four learned potentials", "method": {"name": "a look by learned potentials, starting from the crystal as relaxed in r²SCAN", "program": "UPET 0.3.1; MACE 0.3.16; ASE 3.30", "run_in": "the learned potential PET-MAD", "as_run": ["Learned potentials relaxed the crystal again, with its symmetry kept, so the structure and all values here come from their relaxations and not from DFT's. They give no moments and no gap. This is PET-MAD's structure."], "in_general": "Up to four learned potentials, and not DFT, relax the crystal, its elements and its likeliest competing phases: PET-MAD 1.6 and PET-OMATPES, which learned r²SCAN, and PET-OMat and MACE-MPA-0, which learned PBE. The first that suits it gives the values. None has dispersion or tells magnetic orders apart. For nine in ten dense, nonmagnetic crystals, volume was within 1% of r²SCAN's, and energy above competing phases within 25 meV per atom. ASE relaxes each structure, and our own scripts compare their energies. A gas is taken as a solid, with a fixed correction to r²SCAN's gas in the potentials that learned that functional."}, "notes": ["potential | learned from | space group | volume (Å³ per atom) | formation energy (eV per atom) | height above the lowest mixture (meV per atom)", "Fixed settings of the potentials' relaxations of a crystal and its competing phases, unless a run says otherwise: BFGS moves the atoms and the cell together, in steps of up to 0.15 Å, until the forces are under 0.003 eV/Å or ten energies in a row lie within 0.04 meV per atom. It stops after 300 steps, or fewer in a cell of over 20 atoms, and has then settled only if its energy moved by under 2 meV per atom in the last fifth of those steps."], "structure": {"cell": {"a": 4.573}, "sites": [["Li", "8c", 0.25, 0.25, 0.25], ["O", "4a", 0, 0, 0]], "relaxed_in": "r²SCAN", "starting_structure": "a measured one from the Crystallography Open Database"}, "values": {"volume_in_a_learned_potential_at_its_own_relaxed_structure_in_Å³_per_atom": 7.97, "formation_energy_in_a_learned_potential_at_its_own_relaxed_structures_in_eV_per_atom": -1.997, "energy_above_competing_phases_in_a_learned_potential_at_its_own_relaxed_structures_in_meV_per_atom": -748}, "notes_on_the_results": {"notes": ["Learned potentials relaxed the crystal again, with its symmetry kept, so the structure and all values here come from their relaxations and not from DFT's. They give no moments and no gap. This is PET-MAD's structure.", "Relaxed Li₂O: space group Fm-3m, 3 atoms in the primitive cell, 7.97 Å³ per atom, 2.08 g/cm³", "{\"group\": \"Fm-3m\", \"cell\": {\"a\": 4.573}, \"sites\": [[\"Li\", \"8c\", 0.25, 0.25, 0.25], [\"O\", \"4a\", 0, 0, 0]]}", "Neighbours: Li has 4 O at 1.98 Å [LiO₄ tetrahedron]. O has 8 Li at 1.98 Å [OLi₈ cube]. The shortest Li–Li distance is 2.29 Å.", "PET-MAD | r²SCAN | Fm-3m | 7.97 | −1.997 | −748", "PET-OMATPES | r²SCAN | Fm-3m | 7.92 | −2.020 | −750", "PET-OMat | PBE | Fm-3m | 8.26 | −1.863 | −677", "MACE-MPA-0 | PBE | Fm-3m | 8.45 | −1.793 | −683", "Each potential's energies are on its own scale. It relaxed the elements too, and the listed phases that were likeliest to compete: 3 compounds of other formulas. In PET-MAD the energy above these competing phases is −748 meV per atom, which is the height above the mixture.", "In each potential, the lowest mixture is 52% Li₉O₂ (structure by analogy, space group P2_1/m) and 48% Li₂O₂ (from the Materials Project, space group P6_3/mmc), by atoms.", "Relaxing the crystal took 0 steps in PET-MAD, 2 steps in PET-OMATPES, 2 steps in PET-OMat and 3 steps in MACE-MPA-0."]}, "run_times": {"this_calculation": ["The learned potentials MACE-MPA-0, PET-MAD, PET-OMat and PET-OMATPES, relaxation in each, 8 runs: from 20 s (1 atom) to 62 s (22 atoms) on 4 vCPUs (AMD EPYC), summing to 4.7 min."]}}